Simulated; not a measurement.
{"material": "amorphous SiO₂/largely crystalline HfO₂ with an oxide layer of 75% Th and 25% Sr", "family": "dipole layers between amorphous silica and largely crystalline hafnia", "design": {"dopant": "Sr", "codopant": "Th", "share": 75}, "added_cations_1e14_per_cm2": {"Sr": 1.81, "Th": 5.44}, "method": "Learned potentials made this structure. NEP89 quenched the two films, and PET-MAD relaxed them, and then, with every mass set to 25 u, melted the middle of the stack at 5000 K, held it at 3200 K for 4.5 ps, cooled it to 1400 K in 9 ps and then to 100 K, and relaxed it. r²SCAN at 500 eV (PAW, Γ point, dipole correction) then relaxed it for up to 12 steps, towards 0.12 eV/Å. Atoms tagged 0 stayed where the potentials put them, and those tagged 2 moved as one body. The undoped stacks' and crystalline oxides' values were calculated beforehand in the DFT code, with the same PAW files. A threshold shift is the vacuum step of a blank, which is the same stack with a layer of HfO₂, less this stack's.", "check_against_measurements": "This method missed its check: for six elements, differences between mean shifts were 0.32 V off, where 0.25 was allowed and predicting no change gives 0.44. That supports a large change's direction, and not its size. The other quantities are unchecked. Measured with Sr alone, in other stacks: the most negative of five caps of unknown dose (Kirsch et al., Applied Physics Letters, 2008), whose shifts were 0.25 to 0.6 V in size (Sivasubramani et al., VLSI Symposium 2007). No measured shift was compared for Th.", "limits": "There is no silicon channel, gate metal or fixed charge, and the layer was put at the interface by hand. The potentials have no explicit long-range electrostatics. PET-MAD's energies favour large dipoles more than r²SCAN's do, so it probably exaggerates differences between layers. The slab's free faces can set its gap. The melt's height is fixed by an assumed volume for each oxide, which the added thickness mostly repeats.", "note": "This is one small glass. Its step scatters from glass to glass by 0.6 to 1.2 V, depending on the layer, so only the mean of many is a prediction. A state's shares are as the DFT code divides it among the atoms, and another division would give other shares.", "zero_of_the_shifts": "The blank only adds HfO₂ to HfO₂, which should shift nothing, yet its vacuum step lies 0.26 ± 0.05 V from that of the stack with no layer, for an unknown cause. So the zero of these shifts is unsure by about that much, and those from the blank were mostly more negative than the measured ones.", "threshold_shift_of_all_cells_V": {"mean": -0.555, "standard_error": 0.072, "cells": 128, "mean_from_the_stack_with_no_layer": -0.291}, "r2SCAN": {"vacuum_step_hafnia_less_silica_eV": -1.45, "slab_gap_eV": 3.883, "highest_filled_state_shares": {"Si": 0.01, "O": 0.95, "Hf": 0.01, "Sr": 0.0, "Th": 0.04}, "lowest_empty_state_shares": {"Si": 0.0, "O": 0.39, "Hf": 0.61, "Sr": 0.0, "Th": 0.0}, "threshold_shift_V": -0.391, "largest_force_left_eV_per_angstrom": 0.116, "dopants": {"Sr": {"effective_coordination_number": 5.49, "oxygen_bond_angstrom": 2.597, "share_of_its_oxygens_on_Si": 0.67, "share_of_its_oxygens_on_Hf": 0.33}, "Th": {"effective_coordination_number": 5.4, "oxygen_bond_angstrom": 2.321, "share_of_its_oxygens_on_Si": 0.45, "share_of_its_oxygens_on_Hf": 0.52}}, "Si_O_Si_bridges": 40, "oxygens_on_one_Si": 15, "O_O_bonds": 0}, "structure_from_the_learned_potentials": {"cell_angstrom": [10.5, 10.5, 30.0], "elements": "Si O O O O Si Si O O O Si O Si O O Si Si O Si Si O O O O O O O Si O O Si O O O O O O O Si O Si Si O O Si O Si O O O O Si O O O O Si O O O Si O O Si O O Si O O Si Si Si O O O O Hf O O Hf Hf O O O O O Hf O O O O O Hf O O O Hf O O O O O O Hf O O Hf Hf Hf O O O O O Hf O O Hf Hf Hf O O Hf O O Hf O O O O Hf Hf O O Hf O Hf O Hf Hf O Hf Hf O O Sr O Th O O O Th O Sr O Th O O Th O O O Th Th O O", "tags": "1111101001001000110101010100110100111100100110101001001000011110010110111121112112111211121211222122111121221212211111122222212121221122221222221111111111111111111111", "positions_angstrom": [[9.875, 3.06, 12.426], [8.588, 7.154, 12.844], [2.981, 8.801, 10.368], [9.192, 9.795, 12.538], [9.068, 4.435, 12.955], [1.683, 9.349, 6.029], [9.161, 6.894, 9.696], [3.358, 4.165, 8.625], [4.925, 0.256, 5.787], [8.543, 8.171, 10.452], [9.61, 0.079, 6.214], [5.833, 0.377, 8.254], [3.848, 1.473, 11.496], [0.012, 7.313, 8.906], [5.95, 8.423, 5.457], [5.747, 9.278, 8.523], [8.025, 2.841, 9.97], [2.967, 5.091, 12.918], [7.364, 8.308, 6.301], [6.736, 1.707, 14.559], [2.105, 6.207, 7.872], [0.621, 6.063, 12.716], [8.967, 1.576, 6.035], [6.753, 8.923, 12.25], [4.511, 8.769, 7.578], [5.511, 8.57, 9.932], [7.072, 8.589, 7.885], [4.584, 9.181, 5.984], [9.191, 2.55, 10.998], [2.502, 0.613, 11.889], [1.116, 0.447, 8.334], [4.21, 2.643, 12.503], [8.209, 4.13, 6.726], [3.106, 8.949, 5.306], [0.023, 7.582, 17.348], [4.758, 9.621, 13.807], [6.764, 3.634, 10.31], [7.097, 8.945, 16.807], [8.014, 2.541, 6.958], [8.266, 6.064, 8.626], [0.024, 7.129, 15.784], [0.682, 6.831, 7.501], [0.907, 7.991, 6.422], [1.269, 8.94, 12.319], [5.801, 10.145, 12.663], [1.533, 2.036, 8.319], [8.312, 8.583, 12.037], [8.243, 2.182, 8.529], [4.441, 7.268, 12.032], [2.145, 10.183, 7.341], [6.48, 2.259, 6.55], [1.913, 9.777, 11.12], [10.131, 0.107, 7.771], [10.202, 5.732, 6.845], [0.888, 3.501, 12.071], [7.892, 6.78, 6.132], [8.597, 5.654, 7.076], [3.987, 2.076, 7.359], [8.492, 9.428, 5.894], [9.429, 5.746, 10.809], [1.63, 4.933, 12.067], [3.964, 6.38, 9.706], [1.756, 5.251, 10.468], [5.31, 1.259, 6.991], [0.48, 10.253, 5.335], [3.61, 1.999, 9.963], [3.064, 2.584, 8.557], [1.082, 10.391, 9.852], [4.999, 0.299, 11.409], [2.675, 5.5, 9.192], [4.22, 7.787, 10.538], [9.522, 5.93, 12.424], [0.098, 3.384, 16.581], [9.0, 5.447, 19.018], [1.938, 9.313, 22.88], [3.458, 2.724, 20.544], [9.063, 1.324, 20.594], [4.123, 9.372, 16.959], [8.936, 9.313, 22.879], [3.85, 9.612, 18.97], [1.792, 6.674, 20.516], [3.688, 8.987, 24.693], [7.3, 7.879, 20.476], [5.368, 0.511, 18.855], [2.39, 8.246, 19.451], [1.934, 1.34, 22.679], [10.481, 4.042, 19.606], [4.528, 6.564, 15.237], [3.715, 5.766, 20.946], [5.437, 4.061, 22.879], [0.264, 0.1, 20.922], [8.938, 4.065, 22.882], [5.638, 6.715, 20.553], [2.212, 0.361, 18.704], [3.687, 1.294, 24.633], [0.186, 6.546, 24.643], [3.689, 10.426, 23.162], [10.491, 7.819, 20.261], [7.187, 6.545, 24.638], [1.938, 4.065, 22.877], [0.135, 5.416, 21.113], [7.162, 0.681, 21.022], [3.71, 0.127, 20.953], [5.323, 1.529, 20.579], [0.19, 3.735, 24.692], [7.135, 5.327, 20.963], [5.437, 7.841, 24.269], [0.186, 10.428, 23.163], [7.214, 4.329, 18.723], [7.186, 3.735, 24.694], [5.705, 3.182, 19.559], [0.186, 8.989, 24.692], [8.935, 1.341, 22.682], [7.506, 2.891, 17.373], [3.752, 4.176, 19.156], [7.164, 5.415, 16.939], [1.135, 2.541, 18.918], [1.486, 2.081, 16.983], [8.858, 6.733, 20.586], [8.936, 7.841, 24.269], [8.938, 6.592, 22.685], [3.688, 6.545, 24.641], [5.436, 2.589, 24.268], [5.435, 1.34, 22.682], [0.187, 1.295, 24.635], [1.84, 1.464, 20.533], [7.185, 8.986, 24.693], [1.841, 5.143, 19.222], [5.435, 6.588, 22.685], [8.643, 3.029, 19.675], [8.937, 2.59, 24.268], [1.936, 7.842, 24.272], [5.369, 5.534, 18.822], [2.253, 9.454, 14.772], [0.188, 5.18, 23.17], [5.438, 9.311, 22.877], [3.688, 5.179, 23.167], [7.188, 1.294, 24.639], [3.811, 0.02, 15.366], [7.188, 5.177, 23.167], [1.936, 6.592, 22.688], [1.937, 2.59, 24.265], [7.188, 10.428, 23.165], [3.687, 3.736, 24.692], [2.677, 1.664, 15.377], [5.144, 4.739, 11.673], [9.862, 2.061, 13.63], [8.67, 3.927, 15.604], [10.046, 8.47, 14.981], [1.539, 6.718, 15.351], [5.512, 1.249, 15.566], [7.246, 0.529, 17.412], [5.065, 8.035, 19.136], [4.089, 3.692, 14.992], [6.708, 0.877, 13.191], [2.931, 7.456, 13.863], [8.077, 1.285, 15.39], [3.308, 3.411, 17.427], [0.342, 9.37, 18.5], [6.646, 3.316, 14.378], [8.973, 0.21, 18.874], [9.52, 5.916, 15.404], [5.778, 7.229, 16.94], [0.155, 10.324, 14.148], [0.423, 0.396, 16.614], [0.21, 2.678, 21.11]]}, "structure_after_r2SCAN": {"cell_angstrom": [10.5, 10.5, 30.0], "elements": "Si O O O O Si Si O O O Si O Si O O Si Si O Si Si O O O O O O O Si O O Si O O O O O O O Si O Si Si O O Si O Si O O O O Si O O O O Si O O O Si O O Si O O Si O O Si Si Si O O O O Hf O O Hf Hf O O O O O Hf O O O O O Hf O O O Hf O O O O O O Hf O O Hf Hf Hf O O O O O Hf O O Hf Hf Hf O O Hf O O Hf O O O O Hf Hf O O Hf O Hf O Hf Hf O Hf Hf O O Sr O Th O O O Th O Sr O Th O O Th O O O Th Th O O", "tags": "1111101001001000110101010100110100111100100110101001001000011110010110111121112112111211121211222122111121221212211111122222212121221122221222221111111111111111111111", "positions_angstrom": [[9.816, 3.083, 12.441], [8.538, 7.169, 12.828], [2.985, 8.799, 10.352], [9.154, 9.826, 12.471], [9.015, 4.464, 12.96], [1.683, 9.349, 6.029], [9.151, 6.905, 9.692], [3.358, 4.165, 8.625], [4.925, 0.256, 5.787], [8.497, 8.172, 10.438], [9.61, 0.079, 6.214], [5.833, 0.377, 8.254], [3.792, 1.453, 11.489], [0.012, 7.313, 8.906], [5.95, 8.423, 5.457], [5.747, 9.278, 8.523], [7.961, 2.804, 9.979], [2.921, 5.094, 12.921], [7.364, 8.308, 6.301], [6.519, 1.915, 14.434], [2.105, 6.207, 7.872], [0.596, 6.073, 12.704], [8.967, 1.576, 6.035], [6.715, 8.959, 12.285], [4.511, 8.769, 7.578], [5.513, 8.56, 9.929], [7.072, 8.589, 7.885], [4.584, 9.181, 5.984], [9.132, 2.571, 11.019], [2.457, 0.577, 11.888], [1.116, 0.447, 8.334], [4.12, 2.596, 12.537], [8.209, 4.13, 6.726], [3.106, 8.949, 5.306], [-0.13, 7.671, 17.323], [4.694, 9.72, 13.811], [6.673, 3.55, 10.329], [6.858, 9.169, 16.786], [8.014, 2.541, 6.958], [8.266, 6.064, 8.626], [-0.054, 7.194, 15.769], [0.682, 6.831, 7.501], [0.907, 7.991, 6.422], [1.226, 8.891, 12.27], [5.75, 10.185, 12.661], [1.533, 2.036, 8.319], [8.267, 8.601, 12.018], [8.243, 2.182, 8.529], [4.411, 7.279, 12.045], [2.145, 10.183, 7.341], [6.48, 2.259, 6.55], [1.89, 9.743, 11.094], [10.131, 0.107, 7.771], [10.202, 5.732, 6.845], [0.836, 3.51, 12.083], [7.892, 6.78, 6.132], [8.597, 5.654, 7.076], [3.987, 2.076, 7.359], [8.492, 9.428, 5.894], [9.412, 5.763, 10.814], [1.599, 4.928, 12.047], [3.95, 6.389, 9.698], [1.73, 5.246, 10.454], [5.31, 1.259, 6.991], [0.48, 10.253, 5.335], [3.575, 1.98, 9.963], [3.064, 2.584, 8.557], [1.064, 10.372, 9.839], [4.96, 0.297, 11.383], [2.675, 5.5, 9.192], [4.22, 7.774, 10.54], [9.491, 5.953, 12.426], [-0.279, 3.426, 16.761], [8.695, 5.644, 18.956], [1.612, 9.553, 22.832], [3.163, 2.932, 20.542], [8.74, 1.532, 20.537], [3.912, 9.614, 16.914], [8.611, 9.553, 22.83], [3.546, 9.829, 18.907], [1.473, 6.896, 20.451], [3.363, 9.227, 24.644], [6.993, 8.044, 20.345], [5.061, 0.733, 18.819], [2.052, 8.485, 19.396], [1.608, 1.58, 22.63], [10.198, 4.235, 19.5], [4.383, 6.694, 15.208], [3.391, 5.978, 20.917], [5.111, 4.301, 22.83], [-0.053, 0.318, 20.883], [8.612, 4.305, 22.834], [5.308, 6.916, 20.498], [1.872, 0.577, 18.613], [3.361, 1.534, 24.585], [-0.14, 6.786, 24.595], [3.363, 10.666, 23.114], [10.16, 8.02, 20.216], [6.862, 6.785, 24.59], [1.613, 4.304, 22.829], [-0.173, 5.601, 21.044], [6.843, 0.887, 20.988], [3.382, 0.337, 20.893], [5.001, 1.745, 20.538], [-0.136, 3.975, 24.644], [6.818, 5.532, 20.926], [5.111, 8.08, 24.22], [-0.139, 10.668, 23.115], [6.898, 4.535, 18.707], [6.86, 3.975, 24.646], [5.391, 3.408, 19.563], [-0.139, 9.228, 24.644], [8.609, 1.581, 22.634], [7.12, 3.091, 17.356], [3.424, 4.362, 19.118], [6.918, 5.61, 16.898], [1.018, 2.832, 18.906], [1.211, 2.141, 17.006], [8.548, 6.906, 20.53], [8.611, 8.081, 24.221], [8.613, 6.832, 22.636], [3.363, 6.784, 24.592], [5.111, 2.829, 24.22], [5.109, 1.58, 22.634], [-0.139, 1.534, 24.587], [1.537, 1.669, 20.494], [6.86, 9.226, 24.645], [1.55, 5.399, 19.145], [5.109, 6.828, 22.637], [8.338, 3.236, 19.613], [8.612, 2.829, 24.22], [1.611, 8.082, 24.224], [5.053, 5.743, 18.764], [2.157, 9.512, 14.696], [-0.138, 5.42, 23.121], [5.112, 9.551, 22.828], [3.362, 5.418, 23.119], [6.862, 1.534, 24.591], [3.628, 0.168, 15.271], [6.862, 5.417, 23.118], [1.61, 6.832, 22.639], [1.612, 2.83, 24.216], [6.863, 10.668, 23.117], [3.361, 3.976, 24.644], [2.4, 1.752, 15.378], [5.28, 4.668, 11.955], [9.81, 2.074, 13.635], [8.394, 4.105, 15.646], [9.989, 8.504, 14.915], [1.462, 6.757, 15.372], [5.261, 1.492, 15.422], [6.928, 0.774, 17.345], [4.715, 8.252, 19.122], [3.836, 3.792, 15.041], [6.636, 0.95, 13.16], [2.788, 7.496, 13.788], [7.818, 1.601, 15.369], [3.07, 3.55, 17.396], [0.013, 9.523, 18.442], [6.427, 3.517, 14.168], [8.679, 0.452, 18.804], [9.452, 5.974, 15.377], [5.551, 7.431, 16.9], [0.085, 10.376, 14.097], [0.15, 0.479, 16.553], [-0.106, 2.88, 21.013]]}, "run_times": ["melt and quench of 2 cells with the learned potential PET-MAD, 64 runs (166 atoms): 2,112 to 5,669 s each on 4 vCPUs (AMD EPYC, Intel Xeon).", "r²SCAN relaxation, 128 runs (166 atoms): 172 to 1,540 s each on 16 vCPUs (AMD EPYC, Intel Xeon).", "HSE06 single point, 4 runs (166 atoms): 456 to 964 s each on 16 vCPUs (AMD EPYC, Intel Xeon)."]}